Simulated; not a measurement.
{"formula": "Ca2Pd2Cu", "space_group": "Immm", "property": "relaxed structure and formation energy", "method": {"name": "r²SCAN", "program": "dft", "known_error": "On alloys and other crystals with few anions or none in our tests, it missed measured formation enthalpies by 0.05 eV per atom and volumes by 1.5% on average. Its competing phases and elements may have used any of our builds. Put on one zero, their energies agreed within 0.13 meV per atom in nine of ten, but about one magnetic run in fifty ended in another state."}, "notes": ["A learned potential took the relaxation's first steps, and DFT finished it. No distortion of lower symmetry was looked for, except any that an order of spins or orbitals brings, so the crystal may be unstable against one.", "The hull is built from a list of measured and predicted phases of these elements, in the same method. Most of those were relaxed by a learned potential and then loosely by DFT, which in a few left the potential's cell as it was.", "In our tests the cohesive energies of 22 transition metals missed by 0.4 eV per atom on average, and a compound carries its elements' errors in proportion.", "The states at the Fermi level are averaged over about 0.1 eV.", "The formation energy is relative to fcc Ca, fcc Pd (ferromagnetic in r²SCAN, unlike the real metal; the moments lower that metal by about 10 meV per Pd atom) and fcc Cu.", "Our list of phases has no other structure of this formula, so none was compared."], "structure": {"cell": {"a": 4.26, "b": 5.615, "c": 8.583}, "sites": [["Ca", "4i", 0, 0, 0.3017], ["Pd", "4g", 0, 0.2541, 0], ["Cu", "2b", 0, 0.5, 0.5]], "relaxed_in": "r²SCAN", "before_relaxation": {"source": "a calculated one from the Alexandria database", "space_group": "Immm", "cell": {"a": 4.302, "b": 5.705, "c": 8.618}, "sites": [["Ca", "4i", 0, 0, 0.301], ["Pd", "4g", 0, 0.2558, 0], ["Cu", "2b", 0, 0.5, 0.5]]}}, "values": {"formation_energy_eV_per_atom": -0.573, "energy_above_hull_meV_per_atom": 0, "cohesive_energy_eV_per_atom": 3.83, "band_gap_eV": 0.0, "states_at_fermi_level_per_eV_per_atom": 0.31, "unenhanced_sommerfeld_coefficient_mJ_per_K2_per_mol_of_atoms": 0.73, "density_g_per_cm3": 5.77, "volume_Å3_per_atom": 20.53, "magnetic_order": "none", "dimensions_of_bonding": 3, "is_polar": false, "nearest_neighbours_Å": {"Pd–Cu": 2.56, "Ca–Pd": 2.96}, "neighbours": {"Ca": "6 Pd (2 at 2.96 and 4 at 3.06 Å), 4 Cu (2 at 3.28 and 2 at 3.35 Å) and 5 Ca (1 at 3.40 and 4 at 3.63 Å)", "Pd": "2 Cu at 2.56 Å, 2 Pd at 2.76 and 2.85 Å and 6 Ca (2 at 2.96 and 4 at 3.06 Å)", "Cu": "4 Pd at 2.56 Å and 8 Ca (4 at 3.28 and 4 at 3.35 Å) [distorted icosahedron]"}, "lowest_mixture_of_other_formulas": [{"formula": "CaPdCu", "space_group": "Imma", "share_of_atoms": 0.45, "formation_energy_eV_per_atom": -0.485, "structure_is_from": "Alexandria"}, {"formula": "Ca2Pd3Cu", "space_group": "R-3m", "share_of_atoms": 0.3, "formation_energy_eV_per_atom": -0.629, "structure_is_from": "Alexandria"}, {"formula": "Ca3Pd2", "space_group": "R-3", "share_of_atoms": 0.25, "formation_energy_eV_per_atom": -0.621, "structure_is_from": "the Materials Project"}], "energy_above_that_mixture_meV_per_atom": -11}, "notes_on_the_results": {"notes": ["The relaxed crystal is itself among the listed phases, one built by analogy with a form of Ca₂Pd₂Ag.", "No lower state came from starting with parallel spins."]}, "run_times": {"relaxation_and_ground_state": ["The learned potential PET-MAD, first guess at the structure, which DFT may not use (5 atoms): 13 s on 4 vCPUs (AMD EPYC).", "r²SCAN single point, 5 runs (5 atoms): from 5 s (288 k-points, light settings) to 13 s (864 k-points) on 4 vCPUs (AMD EPYC), summing to 46 s.", "r²SCAN relaxation (5 atoms, 432 k-points, 4 steps): 18 s on 4 vCPUs (AMD EPYC).", "r²SCAN single point with band energies (5 atoms, 576 k-points, bands at 331 k-points): 21 s on 4 vCPUs (AMD EPYC).", "Together these used 6.5 vCPU-minutes."]}}